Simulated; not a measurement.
{"formula": "Zn5TeSe4", "space_group": "I-4m2", "property": "point defect", "of": {"defect": "Te vacancy"}, "method": {"name": "HSE06 supercell at one k-point, with the atoms held where r²SCAN left them after a search in PBEsol, and corrected for its size", "program": "VASP 6.6.1, with our DFT code for the band gap and the permittivities, and pydefect 0.10.1 for the correction", "known_error": "Seven anion vacancies' levels were 0.5 eV from measured ones on average."}, "notes": ["Charges from +2 to 0 were calculated, in a supercell of 90 atoms whose images lie 12.2 Å apart. There, at one mean-value k-point, away from Γ, VASP relaxed seven defect structures with PBEsol, and then, with r²SCAN, the best at each charge that the defect held. A relaxation stops, often at its first step in the second functional, once it is predicted to gain under 4 meV more in the first or 8 meV in the second, and that gain is counted. One that runs out of steps may have up to 50 meV left. The size correction (after Kumagai and Oba) uses a static permittivity of 9.7 to 9.8 by axis.", "The remaining notes are on the crystal's structure and ground state.", "The gap in r²SCAN is typically 20 to 30% too narrow, by our tests.", "With spin–orbit coupling a gap in r²SCAN is usually too narrow, so it needn't be nearer the real one than the gap without."], "caution": "Some of these results are doubtful; see the notes after them.", "values": {"host_band_gap_eV": 2.07, "stable_charges": null, "transition_levels": [{"charges": "+2/0", "above_valence_band_eV": 1.07, "below_conduction_band_eV": 1.0}]}, "structure": {"cell": {"a": 4.078, "c": 28.681}, "sites": [["Zn", "2a", 0, 0, 0], ["Zn", "4e", 0, 0, 0.1937], ["Zn", "4e", 0, 0, 0.4033], ["Te", "2c", 0, 0.5, 0.25], ["Se", "4f", 0, 0.5, 0.0483], ["Se", "4f", 0, 0.5, 0.6451]], "relaxed_in": "r²SCAN", "starting_structure": "a calculated one from the Materials Project"}, "ground_state": {"method": "r²SCAN", "program": "our DFT code", "energy_above_hull_meV_per_atom": 15, "magnetic_order": "none"}, "notes_on_the_results": {"notes": ["VASP then ran HSE06 on three of the defect's structures and on the perfect cell, with the atoms held. Those are the states that were stable in r²SCAN or might become so, and the hybrid hasn't tested any other charge. The valence-band top is the perfect cell's highest level, moved by r²SCAN's step from its k-point to the true top, and the gap of 2.1 eV is HSE06's by our DFT code. These values leave out spin–orbit coupling, which narrows the ground state's gap by 0.21 eV.", "The study in r²SCAN has these doubts. A separate search, for the crystal's doping limits, found this defect lower, with a formation energy at the valence-band top of 3.65 eV at a charge of −1 and 5.14 eV at −2. So which charges are stable isn't settled, nor is any level or energy that this undercuts. The hybrid ran only on its structures, so a level beside a charge of −1 and −2 isn't settled here either.", "As the Fermi level rises through the gap, the defect's charge seems to go from +2 to 0. (+2/0) lies 1.07 eV above the valence-band top and 1.00 eV below the conduction-band bottom. It takes more than one electron at once (negative U), and there the charge +1 lies 0.42 eV higher. No negative state was found to be stable in the gap.", "Counting from the valence-band top, the study from r²SCAN's energies, in the same gap, has (+2/0) at 0.99 eV.", "At a charge of +2, its 4 nearest Zn (at first 2.60 Å away) move about 0.5 Å outwards. At a charge of 0, its 4 nearest Zn (at first 2.60 Å away) move by up to 0.4 Å outwards and 0.7 Å inwards.", "No run was made at a negative charge, since the search stops where PBEsol shows no level of the defect's own for more electrons, so such a state isn't ruled out."]}, "run_times": {"this_property": ["Our DFT code, r²SCAN single point (10 atoms, 49 k-points): 7 s on 4 vCPUs (Intel Xeon 6975P-C).", "Our DFT code, HSE06 single point (10 atoms, 49 k-points): 40 s on 16 vCPUs (Intel Xeon).", "Our DFT code, r²SCAN single point with band energies (10 atoms, 81 k-points, bands at 4 k-points): 9 s on 4 vCPUs (Intel Xeon 6975P-C).", "Our DFT code, r²SCAN DFPT Γ-point phonons, permittivity and Born charges with their ground state (10 atoms, 81 k-points, 392-point k-mesh for the density and further k-points of its own for the field's response): 68 s on 16 vCPUs (AMD EPYC).", "pydefect, finite-size charge corrections, 8 runs: 2 to 4 s each on 4 vCPUs, summing to 21 s.", "Its runs, timed or not, include those on the perfect crystal, and the semilocal search for the defect's structures."]}}